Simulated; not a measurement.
{"formula": "La3Pt2Ge3", "space_group": "Cmcm", "property": "Bader charges", "method": {"name": "r²SCAN, with Bader's analysis of the density", "program": "our DFT code", "known_error": "In our tests on over 100 crystals, our DFT code's and VASP's mean charges of an element differed by 0.01 e in the median, and by about 0.3 e at most, in perchlorates, where our DFT code's match a calculation with all the electrons."}, "notes": ["Sites are numbered by element in the order of the structure's list, and are given only where an element's atoms differ by 0.05 e or more.", "A Bader charge is not an oxidation state: in a salt it's usually smaller, and in an alloy it also counts how the atoms share the space.", "Our own script averages the atoms' charges, and gives any maximum of the density on a bond between two like atoms of a non-metal or metalloid to those atoms.", "Electrons between the atoms, as in an electride, count as an atom's unless the density has a maximum there.", "The values leave out spin–orbit coupling."], "structure": {"cell": {"a": 4.377, "b": 11.171, "c": 15.728}, "sites": [["La", "4c", 0, 0.0848, 0.25], ["La", "8f", 0, 0.3625, 0.0945], ["Pt", "8f", 0, 0.3505, 0.619], ["Ge", "4c", 0, 0.7949, 0.25], ["Ge", "8f", 0, 0.0885, 0.0482]], "relaxed_in": "r²SCAN", "starting_structure": "a calculated one from the Alexandria database"}, "values": {"mean_charges_e": {"La": 1.58, "Pt": -1.33, "Ge": -0.69}, "charges_of_unlike_sites_e": {"Ge1": -0.99, "Ge2": -0.54}, "mean_basin_volumes_Å3": {"La": 22.5, "Pt": 26.4, "Ge": 24.0}}, "ground_state": {"method": "r²SCAN", "program": "our DFT code", "energy_above_hull_meV_per_atom": 0, "magnetic_order": "none"}, "run_times": {"this_property": ["Our DFT code, r²SCAN single point with Bader charges (16 atoms, 288 k-points): 27 s on 16 vCPUs (AMD EPYC)."]}}